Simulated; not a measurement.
{"formula": "Li2Se", "space_group": "Fm-3m", "property": "relaxed structure and ground state", "method": {"name": "revPBE", "program": "dft", "in_general": "The crystal is relaxed with density functional theory in a plane-wave PAW code, using revPBE, a GGA functional, with spin. DFT starts from a learned potential's guess (PET-MAD or PET-OMat) where that lies near the starting structure, and from the starting structure too where the guess goes far. A few collinear magnetic orders are tried wherever a moment survives, and the relaxation keeps the starting symmetry unless such an order lowers it. All this is at 0 K, for perfectly ordered crystals, without zero-point energy, spin–orbit coupling, a Hubbard U or long-range dispersion forces."}, "values": {"volume_Å3_per_atom": 18.74, "density_g_per_cm3": 2.74, "formation_energy_eV_per_atom": -1.232, "band_gap_eV": 3.12, "least_direct_gap_eV": 3.35, "magnetic_order": "none"}, "structure": {"cell": {"a": 6.081}, "sites": [["Li", "8c", 0.25, 0.25, 0.25], ["Se", "4a", 0, 0, 0]], "relaxed_in": "revPBE", "starting_structure": "a measured one from the Crystallography Open Database", "before_relaxation": {"space_group": "Fm-3m", "cell": {"a": 6.005}, "sites": [["Li", "8c", 0.25, 0.25, 0.25], ["Se", "4a", 0, 0, 0]]}}, "measured": ["Measured at an unlisted temperature: a = 6.005 Å (Zintl et al., Zeitschrift für Elektrochemie und angewandte physikalische Chemie 40, 588, 1934; COD 1011373). Cells that old were often given in kX units, and so may be 0.2% too short. The relaxed volume is 3.9% larger."], "notes_on_the_results": {"notes": ["Relaxed Li₂Se: space group Fm-3m, 3 atoms in the primitive cell, 18.74 Å³ per atom, 2.74 g/cm³", "Neighbours: Li has 4 Se at 2.63 Å [LiSe₄ tetrahedron]. Se has 8 Li at 2.63 Å [SeLi₈ cube]. The shortest Li–Li distance is 3.04 Å.", "Formation energy: −1.232 eV per atom, from bcc Li (space group Im-3m) and trigonal Se (space group P3_121).", "Magnetism: no moments survive from a start with parallel spins.", "Band gap (revPBE): 3.12 eV, indirect, from Γ to X. The least direct gap is 3.35 eV, at Γ."]}, "run_times": {"this_calculation": ["revPBE single point, 2 runs (3 atoms): 4 s (9×9×9 k-mesh) and 5 s (6×6×6 k-mesh, spin-polarised) on 4 vCPUs (Intel Xeon).", "revPBE relaxation (3 atoms, 6×6×6 k-mesh, 5 steps): 5 s on 4 vCPUs (Intel Xeon).", "revPBE single point with band energies, 2 runs (3 atoms, 6×6×6 k-mesh): 6 s (bands at 6 k-points) and 7 s (bands at 46 k-points) on 4 vCPUs (Intel Xeon).", "Together these used 1.8 vCPU-minutes."]}}